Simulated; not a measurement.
{"formula": "Y4TiSi2O9F6", "space_group": "Cmcm", "property": "electric field gradients and quadrupole couplings", "method": {"name": "r²SCAN", "program": "dft", "known_error": "In our tests on 74 crystals, 83 quadrupole couplings of various elements lay typically 10% from the measured ones, and within 25% four times in five, though small ones can be far off."}, "notes": ["The gradients are for atoms at rest. Vzz is the tensor's principal value of largest size. A coupling is the size of eQVzz/h, for the isotope's tabulated quadrupole moment Q (Stone, IAEA, INDC(NDS)-0833, 2021). A site's number counts its element's sites in the structure's order.", "The remaining notes are on the crystal's structure and ground state.", "In a wide-gap oxide of Ti, V, Nb, Ta, Mo or W, the gap in r²SCAN is typically 0 to 15% below the measured edge of absorption, by our tests."], "caution": "Some of these results are doubtful; see the notes after them.", "values": {"sites": {"Y1": {"Vzz_1e21_V_per_m2": -6.61, "asymmetry": 0.78}, "Y2": {"Vzz_1e21_V_per_m2": -5.0, "asymmetry": 0.34}, "Ti": {"Vzz_1e21_V_per_m2": -3.87, "asymmetry": 0.14, "Vzz_axis": "towards a neighbouring O", "isotope": "49Ti", "quadrupole_coupling_size_MHz": 23.1, "highest_NQR_line_MHz": 4.95}, "Si": {"Vzz_1e21_V_per_m2": -1.84, "asymmetry": 0.34}, "O1": {"Vzz_1e21_V_per_m2": 1.44, "asymmetry": 0.46, "isotope": "17O", "quadrupole_coupling_size_MHz": 0.891, "highest_NQR_line_MHz": 0.258}, "O2": {"Vzz_1e21_V_per_m2": 4.83, "asymmetry": 0.57, "isotope": "17O", "quadrupole_coupling_size_MHz": 2.99, "highest_NQR_line_MHz": 0.849}, "O3": {"Vzz_1e21_V_per_m2": 5.02, "asymmetry": 0.53, "isotope": "17O", "quadrupole_coupling_size_MHz": 3.11, "highest_NQR_line_MHz": 0.888}, "O4": {"Vzz_1e21_V_per_m2": 5.01, "asymmetry": 0.84, "isotope": "17O", "quadrupole_coupling_size_MHz": 3.1, "highest_NQR_line_MHz": 0.842}, "F1": {"Vzz_1e21_V_per_m2": 3.23, "asymmetry": 0.04}, "F2": {"Vzz_1e21_V_per_m2": 3.39, "asymmetry": 0.17}, "F3": {"Vzz_1e21_V_per_m2": -3.94, "asymmetry": 0.32}}}, "structure": {"cell": {"a": 14.89, "b": 10.583, "c": 7.05}, "sites": [["Y", "8g", 0.1301, 0.2071, 0.25], ["Y", "8g", 0.1462, 0.5645, 0.25], ["Ti", "4a", 0, 0, 0], ["Si", "8g", 0.157, 0.8797, 0.25], ["O", "4c", 0, 0.0631, 0.25], ["O", "8g", 0.2086, 0.0147, 0.25], ["O", "8g", 0.2189, 0.7533, 0.25], ["O", "16h", 0.0942, 0.1268, 0.5573], ["F", "4c", 0, 0.3042, 0.25], ["F", "4c", 0, 0.5898, 0.25], ["F", "16h", 0.1417, 0.3873, 0.0618]], "relaxed_in": "r²SCAN", "starting_structure": "a calculated one from the Materials Project"}, "ground_state": {"method": "r²SCAN", "program": "dft", "energy_above_hull_meV_per_atom": 0, "magnetic_order": "none"}, "notes_on_the_results": {"notes": ["Among the atoms of Ti, Vzz lies along 2 different directions.", "Where the asymmetry is near 1, Vzz's sign and axis say little."]}, "run_times": {"this_property": ["r²SCAN single point with electric field gradients (44 atoms, 72 k-points): 13 s on 16 vCPUs (AMD EPYC)."]}}